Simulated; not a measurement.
{"formula": "Cs2Pd(N3)4", "space_group": "P2_1/c", "property": "point defect", "of": {"defect": "N vacancy", "site": ["N", "4e", 0.1585, 0.6794, 0.6265]}, "method": {"name": "HSE06 supercell at one k-point, with the atoms held where r²SCAN left them after a search in PBEsol, and corrected for its size", "program": "VASP 6.6.1, with our DFT code for the band gap and the permittivities, and pydefect 0.10.1 for the correction", "known_error": "Seven anion vacancies' levels were 0.5 eV from measured ones on average."}, "notes": ["Charges from +3 to −1 were calculated, in a supercell of 60 atoms whose images lie 10.2 Å apart. There, at one mean-value k-point, away from Γ, VASP relaxed ten defect structures with PBEsol, and then, with r²SCAN, the best at each charge that the defect held. A relaxation stops, often at its first step in the second functional, once it is predicted to gain under 4 meV more in the first or 8 meV in the second, and that gain is counted. One that runs out of steps may have up to 50 meV left. The size correction (after Kumagai and Oba) uses a static permittivity of 4.9 to 9.6 by axis. Of three sites it is on the one that is lowest at a charge of +1, by 0.00 and 0.03 eV in PBEsol. Its other charges were started only there, and on another site its levels may differ. Of the six sites that N has, only three were calculated.", "In such a compound of Pd, HSE06's gap may be too wide as well as too narrow, and the levels' depths err with it.", "The remaining notes are on the crystal's structure and ground state.", "r²SCAN makes azides too stable beside N₂. So an azide can seem stable though the real one would release energy by giving off N₂.", "The gap in r²SCAN is typically 20 to 30% too narrow, by our tests."], "caution": "Some of these results are doubtful; see the notes after them.", "structure": {"cell": {"a": 7.158, "b": 7.331, "c": 11, "beta": 104.83}, "sites": [["Cs", "4e", 0.2901, 0.161, 0.3184], ["Pd", "2a", 0, 0, 0], ["N", "4e", 0.1336, 0.5731, 0.3649], ["N", "4e", 0.1585, 0.6794, 0.6265], ["N", "4e", 0.1928, 0.6685, 0.0993], ["N", "4e", 0.2343, 0.5198, 0.0825], ["N", "4e", 0.2935, 0.6348, 0.3887], ["N", "4e", 0.4471, 0.6945, 0.4025]], "relaxed_in": "r²SCAN", "starting_structure": "a calculated one from the Open Quantum Materials Database"}, "values": {"host_band_gap_eV": 3.0, "stable_charges": [1, 0], "transition_levels": [{"charges": "+1/0", "above_valence_band_eV": 1.64, "below_conduction_band_eV": 1.36}]}, "ground_state": {"method": "r²SCAN", "program": "our DFT code", "energy_above_hull_meV_per_atom": 285, "magnetic_order": "none"}, "notes_on_the_results": {"notes": ["VASP then ran HSE06 on three of the defect's structures and on the perfect cell, with the atoms held. Those are the states that were stable in r²SCAN or might become so, and the hybrid hasn't tested any other charge. The valence-band top is the perfect cell's highest level, moved by r²SCAN's step from its k-point to the true top, and the gap of 3.0 eV is HSE06's by our DFT code.", "As the Fermi level rises through the gap, the defect's charge goes from +1 to 0. (+1/0) lies 1.64 eV above the valence-band top and 1.36 eV below the conduction-band bottom. No negative state was found to be stable in the gap (though the crossing (0/−1) lies only 0.13 eV inside the conduction band).", "Counting from the valence-band top, the study from r²SCAN's energies, in the same gap, has (+1/0) at 1.56 eV; (0/−1) at 2.69 eV.", "At a charge of +1, its nearest N (at first 1.20 Å away) moves about 0.45 Å inwards. At a charge of 0, with one unpaired electron and 67% of the atoms' spin on one Pd, its nearest N (at first 1.20 Å away) moves about 0.4 Å inwards.", "At a charge of 0, HSE06 leaves a force of 1.7 eV/Å, net of any in the perfect cell, on an atom, so that state might gain up to some tenths of an eV by relaxing."]}, "run_times": {"this_property": ["Our DFT code, r²SCAN single point (30 atoms, 24 k-points): 10 s on 4 vCPUs (AMD EPYC).", "Our DFT code, HSE06 single point with band energies (30 atoms, 24 k-points, bands at 2 k-points): 3.3 min on 32 vCPUs (Intel Xeon).", "Our DFT code, r²SCAN single point with band energies (30 atoms, 36 k-points, bands at 4 k-points): 7 s on 16 vCPUs (Intel Xeon).", "Our DFT code, r²SCAN DFPT Γ-point phonons, permittivity and Born charges with their ground state (30 atoms, 24 k-points, further k-points of its own for the field's response): 2.8 min on 16 vCPUs (Intel Xeon).", "pydefect, finite-size charge corrections, 11 runs: 2 to 3 s each on 4 vCPUs (AMD EPYC), summing to 27 s.", "Its runs, timed or not, include those on the perfect crystal, and the semilocal search for the defect's structures."]}}